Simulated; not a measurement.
{"film": "amorphous In–Ga–Zn oxide (In:Ga:Zn = 2:1:1)", "defect": "one added H", "series": "Added H atoms in amorphous In–Ga–Zn oxide (In:Ga:Zn = 2:1:1), from site to site", "method": "Plane-wave PAW DFT in our DFT code, at the one k-point (¼, ¼, ¼) and at the film's own fixed lattice. r²SCAN found the structures, with the middle of a smooth cutoff at 330 eV in the searches and then at 540 eV. HSE06, DD-PBE0 and HISS are single points at those structures, at 510 eV. DD-PBE0 has 1/ε∞ = 0.267 of exact exchange, by the film's calculated ε∞, and HISS is a double range-separated hybrid. An even number of electrons was relaxed without spin, and then tested for a lower magnetic state in r²SCAN, but in the hybrids only at saddles with a narrow gap. \"HSE06, relaxed\" is no single point, but has each structure converged again in HSE06. At each charge DFT relaxed starting structures about the site, and for a full shell that stayed there a learned potential proposed more. The lowest form at the site was taken, which needn't be the lowest in the cell. Where hops were searched, it then settled, step by step, into any lower minimum that it reaches with its electrons kept, either over less than 0.2 eV or, if that minimum is no hop away, by a way no higher than its lowest hop. Values are for the settled form unless they say otherwise. H was searched throughout one sphere, of radius 3.5 Å about an O, so its forms lie at different places. At +1 it's a hydroxyl. At −1 it was searched as H⁻ on metal, and separately as a hydroxyl beside two electrons that metals trap within 4.2 Å of the H, and a level takes the lower of those in each method unless it says otherwise. That second search mostly began by drawing two metals together as the O between them made way. It had no learned potential, hops or settling, so how fast its form arises is unknown, and charge 0 wasn't started from it. A formation energy has the Fermi level at the conduction edge, counts O from ½O₂ and H from ½H₂ at rest, and has Kumagai and Oba's correction for a charge's images. A level (q/q′) is the Fermi level at which those charges tie. Levels are counted from the same method's conduction edge in the perfect cell, with its atoms at rest, so a negative one is in the gap and a positive one in the band. That edge is at Γ, from a 2×2×2 mesh. Electrons that spread over more than a quarter of the atoms are the band's, and give no value. Atoms' shares and charges, lengths and harmonic wavenumbers are r²SCAN's. A free energy adds the ideal gas and three modes for each atom that comes or goes, and no other change in the film's vibrations or edges. To see whether the glass itself had relaxed, each full shell's form was undone, with any missing O put back in the best of up to 25 holes. A form one hop away wasn't, and may include such a gain. It's the end of one of the lowest few hops, and others may end lower. In, Ga and Zn count as bonded to O within 2.65, 2.35 and 2.5 Å, and to H within 2.45, 2.2 and 2.25. A bond to O is broken or made if it passes that by 0.15 Å on both sides. Coordinates are in Å from the O, the vacant site, the H or the middle of two H.", "film's_making": "The film is modelled by 8 cubic, periodic and stoichiometric cells of 171 atoms, with no surface and no hydrogen of their own. A learned potential cooled each from a melt, at 10 K/ps from 1,900 to 700 K, at no pressure. r²SCAN relaxed the cells to zero pressure, though a cube keeps a shear stress of about 1 GPa, and aged them: it put a vacancy (neutral, and +2) or a proton at each O, or a hydride beside each metal atom, relaxed, undid that and relaxed again, and kept any form that was over 0.04 eV lower with no O–O or metal–metal bond. A wider search can still find lower ones. A sputtered or ALD film isn't made so, and its structure may differ.", "known_errors": "At 34 sites r²SCAN's search was repeated with twice the effort and another seed. Of their 60 forms, 49 kept their energy within 0.05 eV. Seven came out lower, by up to 0.4 eV (about 30% of r²SCAN's gap), and four higher, by up to 0.75. Forms in five compositions were relaxed again in cells eight times as large, in r²SCAN at the lower cutoff and with no new search. Some bare vacancies then gave their electrons to the band, and fell by 0.4 to 1.5 eV (30% of r²SCAN's gap or more), so the small cell can hold forms that a film wouldn't. They were all three neutral ones whose filled level lay within 0.3 eV of the conduction edge, three of 13 from there to 0.7, and seven of nine at +1 within 0.6, but none of 13 deeper forms. With electrons kept at the defect, 39 levels moved by 0.05 eV (root mean square; 4% of that gap), and 81 formation energies by 0.06, but 20 others, in which more than five atoms move over 0.5 Å, by 0.18 (15%). At the same structures, 16 r²SCAN levels differed in VASP by 0.04 eV, and 40 formation energies by 0.07 (root mean squares; 3 and 5% of the gap). From each method's conduction edge, 29 levels lay on average 0.57 eV higher in r²SCAN than in the RPA with G₀W₀'s edge, and 0.40 higher in HSE06 (19 and 14% of G₀W₀'s gap). DD-PBE0's and HISS's differed from the RPA's by 2 and 5% of it (root mean squares), though their gaps are 17% wider. Those tests were made before the hydroxyl was searched at −1. With about twice the starts its energy stayed within 0.05 eV at 17 of 24 sites, fell at six, by up to 0.3 eV (about 25% of r²SCAN's gap), and rose at one, by 0.4. A site then also starts from the whole cell's other minima, which lowered about one in eight, by a median of 0.3 eV and up to 1.2. Others may be missed by as much. In cells eight times as large, 20 forms with two electrons trapped beside one H were relaxed again too. Five of the nine whose filled level lay over r²SCAN's conduction edge or within 0.3 eV of it gave them to the band, but none of 11 deeper ones. With their electrons kept, their levels moved by 0.05 eV (root mean square; 3% of r²SCAN's gap). With the hydroxyl, 13 r²SCAN levels differed in VASP by 0.02 eV (2% of the gap), and 11 lay on average 0.57 eV over the RPA's, HSE06's 0.36 over, DD-PBE0's 0.04 under and HISS's 0.06 over (19, 12, 1 and 2% of G₀W₀'s gap). The correction for images puts its whole charge at the H, which by a model of two point charges lowers its level by about 0.02 eV.", "lab_check": "We found no measured thermodynamic level or formation energy of this defect in an amorphous film, so those and their trends with composition are unchecked. r²SCAN and HSE06 make H a shallow donor in crystalline ZnO, In₂O₃ and β-Ga₂O₃, as H or muonium is observed to be, while DD-PBE0 and HISS put its (+1/−1) level 0.3 eV under β-Ga₂O₃'s conduction edge. In dense amorphous InGaZnO₄ each method makes the lowest H⁺ stabler than the lowest H⁻ up to the conduction edge, in all eight cells, and in HSE06 no neutral atom was stable at any of 58 sites, as measured carriers and muons imply. A hydroxyl beside two trapped electrons, which was searched after that check, is stabler than the cell's lowest H⁺ at the edge in one of them in DD-PBE0 and HISS, and in none in r²SCAN or HSE06. With no bar set, H⁻'s filled level there (at the 50 or so sites where it stood out from the valence band) was on average 27% shallower in HSE06 than a measured state that grows with H but may be OH's, and 3 to 6% deeper in HISS and DD-PBE0. Five of hydrogen's harmonic wavenumbers in crystalline ZnO and In₂O₃ were 5.3% from measured ones in r²SCAN (root mean square, with the stretches' anharmonicity taken out), which just misses our bar of 5%. HSE06's gap of amorphous InGaZnO₄ is 21% under measured ones, and DD-PBE0's and HISS's are 8 to 9% over.", "cell": {"atoms": "In36 Ga18 Zn18 O99", "side_Å": 13.0, "film's_density_g/cm³": 6.1}, "site": "cell 3, site 115, an O that was chosen at random, apart from its cell's others", "cell's_gap_eV": {"r²SCAN": 1.32, "HSE06": 2.39, "DD-PBE0": 3.25, "HISS": 3.36, "HSE06, relaxed": 2.46}, "calculated_static_permittivity_in_the_correction": 13.8, "charges": [{"charge": "+1", "starting_structures": "54, of which 17 went to another place or bonding", "hydrogen_is": "a hydroxyl", "hydrogen": [{"nearest_O_Å": 1.022, "next_O_Å": 1.53, "between_those_O_Å": 2.55, "nearest_O's_metals": "Zn at 2.04 Å (4 O), In at 2.14 Å (6 O), Ga at 2.18 Å (5 O)", "Bader_charge_e": 0.62}], "from_the_chosen_site_Å": 3.71, "film's_change": {"furthest_move": "O by 0.87 Å", "move_over_0.5_Å": "2 O", "bonds_broken": "1 Zn–O", "bonds_made": "1 Ga–O and 1 Zn–O"}, "atoms_within_3.5_Å_xyz": "H 0.00 0.00 0.00; O 0.07 -0.92 0.43; O -0.01 1.31 -0.79; Zn 0.13 -0.32 2.38; O -2.39 -0.24 -0.53; Ga -1.48 -1.85 -0.79; In 0.90 0.27 -2.40; In 2.09 -1.61 0.34; O 2.47 0.73 0.69; In 1.18 2.43 0.51; O -0.53 -1.49 -2.41; In -1.95 1.61 -1.72; O -1.54 0.85 2.54; O 2.60 -0.78 -1.63; In -3.05 0.69 1.19", "H's_wavenumbers_cm⁻¹": [2594, 1290, 1188], "formation_energy_eV": {"r²SCAN": -1.24, "HSE06": -1.1, "DD-PBE0": -0.75, "HISS": -0.79, "HSE06, relaxed": -1.03}, "of_which_the_images'_correction_in_r²SCAN_eV": 0.08, "to_add_for_a_free_energy_eV": {"for its H, against 0.05 bar of H₂": {"100 °C": 0.43}}}, {"charge": "0", "searched_without": "any start from the hydroxyl beside trapped electrons, which with one electron may be a form too, and the lowest", "starting_structures": "2, of which 1 gave electrons to the conduction band", "hydrogen_is": "H on metal", "hydrogen": [{"nearest_O_Å": 2.362, "its_metals": "Zn at 1.73 Å (4 O)", "Bader_charge_e": -0.21}], "from_the_chosen_site_Å": 2.27, "film's_change": {"furthest_move": "Zn by 0.43 Å", "bonds_broken": "1 Zn–O"}, "formation_energy_eV": {"r²SCAN": 2.05, "HSE06": 2.36, "DD-PBE0": 2.38, "HISS": 2.46, "HSE06, relaxed": 2.33}}, {"charge": "−1", "searched_as": "H⁻ on metal", "starting_structures": "45, of which 9 went to another place or bonding and 5 gave electrons to the conduction band", "hydrogen_is": "H on metal", "hydrogen": [{"nearest_O_Å": 2.423, "its_metals": "Ga at 1.90 Å (4 O), In at 2.01 Å (6 O)", "Bader_charge_e": -0.51}], "from_the_chosen_site_Å": 2.89, "film's_change": {"furthest_move": "Zn by 0.44 Å", "bonds_broken": "1 Zn–O", "bonds_made": "1 In–O"}, "atoms_within_3.5_Å_xyz": "H 0.00 0.00 0.00; Ga -1.72 0.58 -0.54; In 0.49 -1.94 -0.22; O -2.04 -1.28 -0.23; Zn 0.36 1.90 1.57; O -1.36 1.95 0.76; O 1.64 -0.91 -1.74; O -1.25 1.06 -2.27; O 0.24 -1.96 2.07; O 2.24 1.37 1.35; O 2.54 -1.36 0.73; In 2.94 0.43 -0.51; In 1.88 -0.46 2.44; In 0.76 0.67 -2.97; O 1.99 1.84 -1.66; O 0.19 0.66 3.18; O -0.56 -2.84 -1.87", "H's_wavenumbers_cm⁻¹": [1124, 967, 710], "highest_filled_Kohn–Sham_level_with_over_8%_on_H,_where_near_or_over_the_valence_edge_eV": {"r²SCAN": -1.18, "HSE06": -1.99, "DD-PBE0": -2.82, "HISS": -2.77, "HSE06, relaxed": -2.03}, "formation_energy_eV": {"r²SCAN": 1.25, "HSE06": 1.06, "DD-PBE0": 0.69, "HISS": 0.63, "HSE06, relaxed": 1.04}, "of_which_the_images'_correction_in_r²SCAN_eV": 0.11, "to_add_for_a_free_energy_eV": {"for its H, against 0.05 bar of H₂": {"100 °C": 0.29, "250 °C": 0.41}}}, {"charge": "−1", "searched_as": "a hydroxyl beside two trapped electrons", "starting_structures": "98, of which 9 went to another place or bonding, 49 gave electrons to the conduction band and 5 trapped their charge elsewhere in the film", "hydrogen_is": "a hydroxyl", "hydrogen": [{"nearest_O_Å": 0.979, "next_O_Å": 1.99, "between_those_O_Å": 2.96, "nearest_O's_metals": "Zn at 2.05 Å (4 O), In at 2.23 Å (6 O), In at 2.25 Å (6 O)", "Bader_charge_e": 0.59}], "trapped_electrons": {"of_the_highest_filled_level": "In with 4 O has 22% (and gains 0.69 e), Zn with 3 O has 5% (and gains 0.08 e)", "closest_of_those_metals": "In–Zn at 3.04 Å, against 4.06 in the perfect film"}, "from_the_chosen_site_Å": 1.12, "film's_change": {"furthest_move": "In by 0.94 Å", "move_over_0.5_Å": "1 In", "bonds_broken": "1 In–O"}, "atoms_within_3.5_Å_xyz": "H 0.00 0.00 0.00; O -0.41 0.55 -0.70; O 0.56 -1.00 1.62; In -1.12 -2.23 0.74; Zn -2.42 0.87 -0.48; In 0.14 2.62 -0.01; In 0.06 -0.58 -2.56; O -0.46 -2.30 -1.28; O 2.04 1.67 0.63; Zn 1.34 0.74 2.24; O 2.02 -0.52 -1.81; O -2.54 -0.45 0.97; O -0.44 1.90 2.02; Zn -1.84 0.49 2.49; Zn 2.07 -2.27 1.11; In 3.24 0.36 -0.44; O -1.94 2.76 -0.72", "H's_wavenumbers_cm⁻¹": [3453, 1027, 861], "trapped_electrons'_Kohn–Sham_level_eV": {"r²SCAN": 0.35, "HSE06": 0.06, "DD-PBE0": -0.61, "HISS": -0.14, "HSE06, relaxed": -0.22}, "formation_energy_eV": {"r²SCAN": 0.91, "HSE06": 0.84, "DD-PBE0": 0.54, "HISS": 0.81, "HSE06, relaxed": 0.77}, "of_which_the_images'_correction_in_r²SCAN_eV": 0.08, "to_add_for_a_free_energy_eV": {"for its H, against 0.05 bar of H₂": {"100 °C": 0.45}}, "relaxed_at_+1,_in_r²SCAN_at_the_lower_cutoff": {"over_the_form_given_at_+1_eV": 0.96, "film's_furthest_atom_from_its_first_place_Å": 0.48}}], "level_(+1/−1)_from_the_conduction_edge_eV": {"r²SCAN": 1.07, "HSE06": 0.97, "DD-PBE0": 0.65, "HISS": 0.71, "HSE06, relaxed": 0.9}, "that_level_with_each_form_at_−1_eV": {"searched as H⁻ on metal": {"r²SCAN": 1.24, "HSE06": 1.08, "DD-PBE0": 0.72, "HISS": 0.71, "HSE06, relaxed": 1.04}, "searched as a hydroxyl beside two trapped electrons": {"r²SCAN": 1.07, "HSE06": 0.97, "DD-PBE0": 0.65, "HISS": 0.8, "HSE06, relaxed": 0.9}}, "stable_charge_at_the_conduction_edge,_before_any_hop": {"r²SCAN": "+1", "HSE06": "+1", "DD-PBE0": "+1", "HISS": "+1", "HSE06, relaxed": "+1"}, "those_methods_agree_on_it": true, "notes": ["At charge +1, it settled outside the places or the bonding that were searched, and the values are for where it went.", "In the second form at −1, in r²SCAN, HSE06, HISS and relaxed HSE06, the highest filled level lies over the conduction edge or within 0.3 eV of it, so in a larger cell the band may take its electrons."], "note_on_the_runs": "A run of rough relaxations has up to four, with the time of all and the steps of the longest.", "run_times": ["rough r²SCAN relaxations of a search, in our DFT code, 33 runs (171 to 172 atoms): 52 to 568 s each on 8 vCPUs (AMD EPYC, Intel Xeon).", "relaxations with a learned potential, and not DFT, 2 runs (172 atoms): 8 to 10 s each on one shared H100.", "r²SCAN relaxation and single point, in our DFT code, 7 runs (171 to 172 atoms): 210 to 611 s each on 8 vCPUs (AMD EPYC, Intel Xeon).", "single points in HSE06, DD-PBE0, HISS, with the search for lower states, in our DFT code, 4 runs (171 to 172 atoms): 39 to 114 s each on one H200.", "HSE06 relaxation and single point, in our DFT code, 4 runs (171 to 172 atoms): 24 to 62 s each on one H200.", "r²SCAN force constants by finite differences, in our DFT code, 3 runs (172 atoms): 199 to 408 s each on 8 vCPUs (AMD EPYC).", "the molecule H₂ in each method, in our DFT code (2 atoms): 179 s on 8 vCPUs (AMD EPYC).", "rough r²SCAN relaxations of a search, in our DFT code, 27 runs (171 to 172 atoms): 113 to 2,435 s each on 4 vCPUs (AMD EPYC, Intel Xeon).", "single points in HSE06, DD-PBE0, HISS, with the search for lower states, in our DFT code (172 atoms): 47 s on one H100.", "HSE06 relaxation and single point, in our DFT code (172 atoms): 33 s on one H100.", "single points in r²SCAN, HSE06, DD-PBE0, HISS, with the search for lower states, in our DFT code (171 atoms): 134 s on one H200.", "single points in HSE06, with the search for lower states, in our DFT code (171 atoms): 36 s on one H200."]}